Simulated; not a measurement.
{"formula": "Ag3PdBr6Cl2", "space_group": "C2/m", "property": "plasma frequency and Fermi velocity", "method": {"name": "r²SCAN+rVV10", "program": "The DFT code and BoltzTraP2 26.3.1", "known_error": "In our tests on 28 metals, its plasma frequencies missed the measured ones by 13% in the median and were mostly too high, most of all in the magnets Fe and FeSn, at 1.7 and 2.6 times the measured."}, "notes": ["BoltzTraP2 interpolated the bands from 511 irreducible k-points. The sums over the Fermi surface are at 300 K, without spin–orbit coupling. The plasma frequency is Drude's, unscreened. All electrons are taken to have one mean free path λ, which isn't calculated. Correlations that make electrons heavier are left out."], "caution": "The crystal's structure or ground state is in some doubt; see the notes after the results.", "structure": {"cell": {"a": 13.44, "b": 7.573, "c": 6.035, "beta": 96.36}, "sites": [["Ag", "2a", 0, 0, 0], ["Ag", "4f", 0.25, 0.25, 0.5], ["Pd", "2d", 0, 0.5, 0.5], ["Br", "4i", 0.3642, 0, 0.7459], ["Br", "8j", 0.087, 0.2604, 0.7354], ["Cl", "4i", 0.1668, 0, 0.2045]], "relaxed_in": "r²SCAN+rVV10", "starting_structure": "a calculated one from the Alexandria database"}, "values": {"plasma_frequency_eV": 1.41, "rms_fermi_velocity_1e5_m_per_s": 1.8, "resistivity_times_mean_free_path_1e-16_ohm_m2": 50.8, "lowest_plasma_frequency_eV": 0.94, "highest_plasma_frequency_eV": 1.99, "resistivity_times_mean_free_path_along_best_axis_1e-16_ohm_m2": 28.4, "resistivity_times_mean_free_path_along_worst_axis_1e-16_ohm_m2": 96.7}, "ground_state": {"method": "r²SCAN+rVV10", "program": "dft", "energy_above_hull_meV_per_atom": 26, "magnetic_order": "none"}, "notes_on_the_results": {"notes": ["The plasma frequency is 1.99 eV at 16° from a, 1.07 along b and 0.94 at 16° from the normal to the ab plane, with a root mean square of 1.41. On their own k-mesh, these sums have 0.60 states per eV and atom at the Fermi level.", "The resistivity times λ is 28.4 × 10⁻¹⁶ Ω m² at 18° from a, 74.1 along b and 96.7 at 18° from the normal to the ab plane, with a harmonic mean of 50.8.", "The remaining notes are on the crystal's structure and ground state.", "By the formula's charges, there are holes on its Ag or its anions, which r²SCAN+rVV10 may spread too far. So the real crystal may have moments or a gap, as most other salts with such holes do in our calculations."]}, "run_times": {"this_property": ["r²SCAN+rVV10 single point with band energies, 5 runs (12 atoms, 160 k-points): from 13 s (bands at 76 k-points) to 37 s (bands at 320 k-points) on 16 vCPUs (Intel Xeon), summing to 2.2 min.", "BoltzTraP2, band interpolation and Boltzmann transport, 3 runs (12 atoms, 5 bands): from 2 s (201 irreducible k-points) to 4 s (511 irreducible k-points) on 4 vCPUs, summing to 9 s.", "Together these used 35 vCPU-minutes."]}}